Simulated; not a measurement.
{"formula": "Ba3SnO4", "space_group": "Pmn2_1", "property": "infrared spectrum", "method": {"name": "r²SCAN, from the harmonic vibrations at Γ and the Born charges", "program": "dft", "known_error": "In our tests of r²SCAN on 200 measured infrared and Raman lines of 41 crystals, half of the frequencies were within 1.6% and nine in ten within 7%, soft ones worst, but no intensity was compared with a measurement."}, "notes": ["By symmetry, the optical modes are 10A2, seen in Raman spectra alone; and 13A1 + 9B1 + 13B2, seen in both Raman and infrared spectra.", "Only a few kinds of bond are examined in naming a mode's motion, so it may also stretch others.", "The lines are at their harmonic, transverse frequencies, and a negative one is imaginary. Stability away from Γ wasn't calculated. Intensities are areas, averaged over directions and for a mole of the formula as it's written. A relative one has the largest as 100, and is null where symmetry forbids the line. Brackets give the direction of the field that is absorbed. Only the main shares of the kinetic energy are given.", "The values leave out spin–orbit coupling.", "The remaining notes are on the crystal's structure and ground state.", "The gap in r²SCAN is typically 20 to 30% too narrow, by our tests."], "caution": "Some of these results are doubtful; see the notes after them.", "structure": {"cell": {"a": 10.451, "b": 5.561, "c": 5.574}, "sites": [["Ba", "2a", 0, 0.2431, 0], ["Ba", "4b", 0.2506, 0.7486, 0.0081], ["Sn", "2a", 0, 0.7514, 0.5087], ["O", "2a", 0, 0.1163, 0.4806], ["O", "2a", 0, 0.7357, 0.8742], ["O", "4b", 0.2491, 0.2394, 0.022]], "relaxed_in": "r²SCAN", "starting_structure": "a calculated one from the Alexandria database"}, "values": {"infrared_active_lines": 35, "strongest_line_cm-1": null, "as_calculated_for_the_unstable_structure": {"strongest_line_cm-1": null, "its_intensity_km_per_mol": null, "total_intensity_km_per_mol": 6138, "highest_polar_longitudinal_frequency_cm-1": 558, "lines": [{"frequency_cm-1": -136, "symmetry": "B1 (∥ a)", "relative_intensity": 100, "raman_active": true, "kinetic_energy": "O 58%, Sn 40%"}, {"frequency_cm-1": -119, "symmetry": "A2", "relative_intensity": null, "raman_active": true, "kinetic_energy": "O 51%, Sn 48%"}, {"frequency_cm-1": 54, "symmetry": "A1 (∥ c)", "relative_intensity": 0, "raman_active": true, "kinetic_energy": "Ba 88%"}, {"frequency_cm-1": 55, "symmetry": "B2 (∥ b)", "relative_intensity": 0, "raman_active": true, "kinetic_energy": "Ba 88%"}, {"frequency_cm-1": 60, "symmetry": "A1 (∥ c)", "relative_intensity": 0, "raman_active": true, "kinetic_energy": "Sn 50%, O 29%, Ba 21%"}, {"frequency_cm-1": 60, "symmetry": "B1 (∥ a)", "relative_intensity": 0, "raman_active": true, "kinetic_energy": "Ba 93%"}, {"frequency_cm-1": 62, "symmetry": "A2", "relative_intensity": null, "raman_active": true, "kinetic_energy": "Ba 95%"}, {"frequency_cm-1": 67, "symmetry": "B2 (∥ b)", "relative_intensity": 1, "raman_active": true, "kinetic_energy": "Sn 56%, O 30%"}, {"frequency_cm-1": 74, "symmetry": "A2", "relative_intensity": null, "raman_active": true, "kinetic_energy": "Ba 89%"}, {"frequency_cm-1": 87, "symmetry": "B2 (∥ b)", "relative_intensity": 0, "raman_active": true, "kinetic_energy": "Ba 92%"}, {"frequency_cm-1": 88, "symmetry": "A1 (∥ c)", "relative_intensity": 0, "raman_active": true, "kinetic_energy": "Ba 92%"}, {"frequency_cm-1": 90, "symmetry": "A1 (∥ c)", "relative_intensity": 9, "raman_active": true, "kinetic_energy": "Ba 53%, Sn 32%, O 15%"}, {"frequency_cm-1": 91, "symmetry": "B2 (∥ b)", "relative_intensity": 14, "raman_active": true, "kinetic_energy": "Ba 49%, Sn 36%, O 15%"}, {"frequency_cm-1": 103, "symmetry": "A1 (∥ c)", "relative_intensity": 2, "raman_active": true, "kinetic_energy": "Ba 55%, O 30%"}, {"frequency_cm-1": 105, "symmetry": "A2", "relative_intensity": null, "raman_active": true, "kinetic_energy": "Ba 55%, Sn 24%, O 22%"}, {"frequency_cm-1": 105, "symmetry": "B2 (∥ b)", "relative_intensity": 15, "raman_active": true, "kinetic_energy": "O 63%, Ba 24%"}, {"frequency_cm-1": 109, "symmetry": "A1 (∥ c)", "relative_intensity": 23, "raman_active": true, "kinetic_energy": "O 48%, Ba 31%, Sn 21%"}, {"frequency_cm-1": 112, "symmetry": "A2", "relative_intensity": null, "raman_active": true, "kinetic_energy": "Ba 99%"}, {"frequency_cm-1": 112, "symmetry": "B1 (∥ a)", "relative_intensity": 2, "raman_active": true, "kinetic_energy": "Ba 96%"}, {"frequency_cm-1": 118, "symmetry": "B2 (∥ b)", "relative_intensity": 5, "raman_active": true, "kinetic_energy": "Ba 69%, O 18%"}, {"frequency_cm-1": 129, "symmetry": "A1 (∥ c)", "relative_intensity": 0, "raman_active": true, "kinetic_energy": "Ba 83%"}, {"frequency_cm-1": 130, "symmetry": "B2 (∥ b)", "relative_intensity": 0, "raman_active": true, "kinetic_energy": "Ba 85%"}, {"frequency_cm-1": 131, "symmetry": "B1 (∥ a)", "relative_intensity": 16, "raman_active": true, "kinetic_energy": "Ba 56%, O 24%, Sn 20%"}, {"frequency_cm-1": 142, "symmetry": "A2", "relative_intensity": null, "raman_active": true, "kinetic_energy": "Ba 46%, O 42%"}, {"frequency_cm-1": 144, "symmetry": "B1 (∥ a)", "relative_intensity": 27, "raman_active": true, "kinetic_energy": "Ba 69%, O 24%"}, {"frequency_cm-1": 160, "symmetry": "A2", "relative_intensity": null, "raman_active": true, "kinetic_energy": "O 91%"}, {"frequency_cm-1": 161, "symmetry": "B1 (∥ a)", "relative_intensity": 16, "raman_active": true, "kinetic_energy": "O 89%"}, {"frequency_cm-1": 168, "symmetry": "B2 (∥ b)", "relative_intensity": 31, "raman_active": true, "kinetic_energy": "O 91%"}, {"frequency_cm-1": 172, "symmetry": "B1 (∥ a)", "relative_intensity": 17, "raman_active": true, "kinetic_energy": "O 93%"}, {"frequency_cm-1": 173, "symmetry": "A1 (∥ c)", "relative_intensity": 33, "raman_active": true, "kinetic_energy": "O 88%"}, {"frequency_cm-1": 179, "symmetry": "A2", "relative_intensity": null, "raman_active": true, "kinetic_energy": "O 87%"}, {"frequency_cm-1": 191, "symmetry": "A1 (∥ c)", "relative_intensity": 0, "raman_active": true, "kinetic_energy": "O 95%"}, {"frequency_cm-1": 193, "symmetry": "B2 (∥ b)", "relative_intensity": 0, "raman_active": true, "kinetic_energy": "O 96%"}, {"frequency_cm-1": 256, "symmetry": "A2", "relative_intensity": null, "raman_active": true, "kinetic_energy": "O 98%", "motion": "turns SnO₂ groups"}, {"frequency_cm-1": 275, "symmetry": "A1 (∥ c)", "relative_intensity": 13, "raman_active": true, "kinetic_energy": "O 82%, Sn 18%", "motion": "bends SnO₂ groups"}, {"frequency_cm-1": 277, "symmetry": "B2 (∥ b)", "relative_intensity": 14, "raman_active": true, "kinetic_energy": "O 81%, Sn 18%", "motion": "bends SnO₂ groups"}, {"frequency_cm-1": 285, "symmetry": "B1 (∥ a)", "relative_intensity": 10, "raman_active": true, "kinetic_energy": "O 94%", "motion": "turns SnO₂ groups"}, {"frequency_cm-1": 286, "symmetry": "A1 (∥ c)", "relative_intensity": 0, "raman_active": true, "kinetic_energy": "O 100%"}, {"frequency_cm-1": 310, "symmetry": "B1 (∥ a)", "relative_intensity": 0, "raman_active": true, "kinetic_energy": "O 100%", "motion": "turns SnO₂ groups"}, {"frequency_cm-1": 363, "symmetry": "A2", "relative_intensity": null, "raman_active": true, "kinetic_energy": "O 94%", "motion": "turns SnO₂ groups"}, {"frequency_cm-1": 365, "symmetry": "B2 (∥ b)", "relative_intensity": 0, "raman_active": true, "kinetic_energy": "O 95%"}, {"frequency_cm-1": 458, "symmetry": "A1 (∥ c)", "relative_intensity": 35, "raman_active": true, "kinetic_energy": "O 85%, Sn 15%", "motion": "stretches Sn–O antisymmetrically"}, {"frequency_cm-1": 470, "symmetry": "B2 (∥ b)", "relative_intensity": 30, "raman_active": true, "kinetic_energy": "O 85%", "motion": "stretches Sn–O antisymmetrically"}, {"frequency_cm-1": 510, "symmetry": "B2 (∥ b)", "relative_intensity": 21, "raman_active": true, "kinetic_energy": "O 90%", "motion": "stretches Sn–O symmetrically"}, {"frequency_cm-1": 513, "symmetry": "A1 (∥ c)", "relative_intensity": 15, "raman_active": true, "kinetic_energy": "O 90%", "motion": "stretches Sn–O symmetrically"}]}}, "ground_state": {"method": "r²SCAN", "program": "dft", "energy_above_hull_meV_per_atom": 74, "magnetic_order": "none"}, "notes_on_the_results": {"notes": ["The mode at 136i cm⁻¹ would give the strongest line if its frequency were real. No line or strength counts as a value, since the structure is unstable.", "The Born charges, as means over directions and each element's atoms, are 2.80 for Ba, 2.25 for Sn and −2.66 for O. A line's dipole needn't follow from the mean Born charges, since their principal values run from 1.77 to 3.02 for Sn and from −3.73 to −1.84 for O.", "An imaginary frequency means that in r²SCAN the crystal would distort along that vibration. Moving the atoms along the vibration at 136i cm⁻¹ would lower the space group to Pc.", "The remaining notes are on the crystal's structure and ground state.", "The crystal's relaxation moved far from the starting structure."]}, "run_times": {"this_property": ["r²SCAN DFPT Γ-point phonons, permittivity and Born charges with their ground state (16 atoms, 36 k-points, further k-points of its own for the field's response): 74 s on 16 vCPUs (AMD EPYC)."]}}